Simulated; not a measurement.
{"formula": "Ba2CaS3", "space_group": "Immm", "property": "core-level binding energy in X-ray photoemission", "of": {"line": "Ba 3d5/2"}, "method": {"name": "HSE06 without the valence electrons' spin–orbit coupling, with a core electron taken out of one atom in a supercell of 48 atoms, and the valence electrons relaxed (ΔSCF)", "program": "dft", "known_error": "In our tests without moments, this calculation in HSE06 put 15 measured lines of elements past Ti too low by 0.4 to 2.8 eV, and in our runs it put the 3d lines of Ba and Cs about 5 eV below estimates that add r²SCAN's shift to the metal's measured line, so only differences between one element's crystals should be set against measurements."}, "notes": ["The hole leaves the supercell charged. The DFT code adds 0.40 eV for its periodic images, with the electrons' permittivity of 4.5 that it gives in r²SCAN.", "Counted from the valence band's top, an energy tells as much of that top as of the atom's charge, and a spectrum that is counted from the Fermi level would lie higher.", "The energies are the calculation's own, with no measured line to set their scale. In the supercell, the DFT code's search for a lower state of the electrons was off. Satellites, vibrations and surfaces are left out.", "The remaining notes are on the crystal's structure and ground state.", "The gap in r²SCAN+rVV10 is typically 20 to 30% too narrow, by our tests."], "values": {"binding_energy_from_the_valence_band_top_eV": 774.08, "counted_from": "the valence band's top"}, "structure": {"cell": {"a": 4.321, "b": 6.219, "c": 13.119}, "sites": [["Ba", "4i", 0, 0, 0.3318], ["Ca", "2a", 0, 0, 0], ["S", "2d", 0.5, 0, 0.5], ["S", "4j", 0.5, 0, 0.1497]], "relaxed_in": "r²SCAN+rVV10", "starting_structure": "a calculated one from the Alexandria database"}, "ground_state": {"method": "r²SCAN+rVV10", "program": "dft", "energy_above_hull_meV_per_atom": 62, "magnetic_order": "none"}, "notes_on_the_results": {"notes": ["The same calculation in plain r²SCAN gives 777.35 eV. Part of that difference is the core's own, and alike in all of the element's crystals."]}, "run_times": {"this_property": ["HSE06 single point (6 atoms, 36 k-points): 12 s on 16 vCPUs (Intel Xeon).", "r²SCAN DFPT permittivity and Born charges with their ground state (6 atoms, 120 k-points, further k-points of its own for the field's response): 7 s on 16 vCPUs (AMD EPYC).", "pydefect, image-charge correction: 2 s on 4 vCPUs (AMD EPYC).", "HSE06 ΔSCF core-level binding energy from a ground state and a spin-polarised core-hole run (48 atoms, 4 k-points): 19 min on 32 vCPUs (Intel Xeon).", "r²SCAN+rVV10 single point (6 atoms, 32 k-points): 10 s on 4 vCPUs (Intel Xeon).", "r²SCAN single point (6 atoms, 32 k-points): 9 s on 4 vCPUs (Intel Xeon).", "r²SCAN ΔSCF core-level binding energy from a ground state and a spin-polarised core-hole run (48 atoms, 4 k-points): 24 s on 16 vCPUs (AMD EPYC).", "Together these used 10 vCPU-hours."]}}